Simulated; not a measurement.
{"material": "amorphous SiO₂/largely crystalline HfO₂ with an oxide layer of 75% Al and 25% Eu", "family": "dipole layers between amorphous silica and largely crystalline hafnia", "design": {"dopant": "Eu", "codopant": "Al", "share": 75}, "added_cations_1e14_per_cm2": {"Al": 5.44, "Eu": 1.81}, "method": "Learned potentials made this structure. NEP89 quenched the two films, and PET-MAD relaxed them, and then, with every mass set to 25 u, melted the middle of the stack at 5000 K, held it at 3200 K for 4.5 ps, cooled it to 1400 K in 9 ps and then to 100 K, and relaxed it. r²SCAN in VASP at 420 eV (PAW, Γ point, dipole correction) then relaxed it for up to 12 steps, towards 0.12 eV/Å. Atoms tagged 0 stayed where the potentials put them, and those tagged 2 moved as one body. A threshold shift is the vacuum step of a blank, which is the same stack with a layer of HfO₂, less this stack's. The learned potential is poor for open 4f shells, so it melted Y in place of Eu, and only the DFT relaxation tells the two apart. There Eu is trivalent, with its 4f electrons held in the core, so their levels are left out of the gap. Our DFT code has no PAW file of Eu, Gd or Yb with 4f in the core, so VASP calculated these cells. The undoped ones are our DFT code's.", "check_against_measurements": "This method missed its check: for six elements, differences between mean shifts were 0.32 V off, where 0.25 was allowed and predicting no change gives 0.44. That supports a large change's direction, and not its size. The other quantities are unchecked. Measured with Al alone, in other stacks: +40 mV for each 10¹⁴/cm² (Suarez-Segovia et al., IEEE Electron Device Letters), and +0.12 V for 0.56 nm of its oxide (Zheng et al., IEEE Transactions on Electron Devices, 2022). No measured shift was compared for Eu.", "limits": "There is no silicon channel, gate metal or fixed charge, and the layer was put at the interface by hand. The potentials have no explicit long-range electrostatics. PET-MAD's energies favour large dipoles more than r²SCAN's do, so it probably exaggerates differences between layers. The slab's free faces can set its gap. The melt's height is fixed by an assumed volume for each oxide, which the added thickness mostly repeats.", "note": "This is one small glass. Its step scatters from glass to glass by 0.6 to 1.2 V, depending on the layer, so only the mean of many is a prediction. A state's shares are of its weight inside VASP's PAW spheres, and another division would give other shares.", "zero_of_the_shifts": "The blank only adds HfO₂ to HfO₂, which should shift nothing, yet its vacuum step lies 0.26 ± 0.05 V from that of the stack with no layer, for an unknown cause. So the zero of these shifts is unsure by about that much, and those from the blank were mostly more negative than the measured ones.", "threshold_shift_of_all_cells_V": {"mean": 0.061, "standard_error": 0.088, "cells": 125, "mean_from_the_stack_with_no_layer": 0.329}, "r2SCAN": {"vacuum_step_hafnia_less_silica_eV": -1.802, "slab_gap_eV": 4.214, "highest_filled_state_shares": {"O": 0.95, "Si": 0.01, "Hf": 0.0, "Al": 0.0, "Eu": 0.04}, "lowest_empty_state_shares": {"O": 0.14, "Si": 0.0, "Hf": 0.85, "Al": 0.0, "Eu": 0.0}, "threshold_shift_V": 0.209, "largest_force_left_eV_per_angstrom": 0.113, "dopants": {"Al": {"effective_coordination_number": 4.14, "oxygen_bond_angstrom": 1.772, "share_of_its_oxygens_on_Si": 0.41, "share_of_its_oxygens_on_Hf": 0.59}, "Eu": {"effective_coordination_number": 5.75, "oxygen_bond_angstrom": 2.308, "share_of_its_oxygens_on_Si": 0.08, "share_of_its_oxygens_on_Hf": 0.92}}, "Si_O_Si_bridges": 43, "oxygens_on_one_Si": 10, "O_O_bonds": 0}, "structure_from_the_learned_potentials": {"cell_angstrom": [10.5, 10.5, 28.0], "elements": "O O O Si O O Si O O Si Si Si O O Si Si O Si O Si O Si Si Si O O Si O Si O O O Si Si O O Si O O Si O O Si O O O O O O O O O O Si O Si Si O O Si O O O O O O O O Si O O O O O O O Hf Hf Hf Hf Hf Hf O Hf O Hf O O O O Hf O Hf O O O Hf O O Hf O O O O O O Hf Hf O O O O Hf Hf O O O O O O O O O O Hf O O O O O Hf Hf Hf Hf O Hf O Hf O O O O O Hf Al O O O O O Al O O O Eu O Al Al O Eu Al Al O O", "tags": "10010000100000111011110111110010001010000100001011110011000110000111010121122221211111121222112222112211111121212121211121222121221122221212122111111111111111111111", "positions_angstrom": [[10.372, 2.422, 12.164], [1.394, 6.51, 7.324], [8.62, 4.161, 5.067], [0.757, 6.382, 10.771], [8.257, 10.079, 8.607], [5.277, 7.773, 5.539], [3.845, 8.242, 6.107], [9.301, 0.424, 6.505], [5.017, 8.381, 10.076], [4.896, 7.31, 8.818], [1.675, 0.043, 8.693], [8.517, 4.153, 8.195], [9.757, 8.275, 7.238], [2.667, 0.768, 7.656], [8.643, 10.002, 10.22], [6.255, 1.284, 10.952], [3.845, 2.323, 9.673], [6.628, 7.547, 6.393], [4.607, 5.884, 9.572], [3.456, 1.18, 10.774], [4.912, 0.411, 10.839], [7.849, 7.756, 12.086], [4.367, 3.67, 6.11], [4.965, 8.46, 11.716], [9.968, 0.206, 10.842], [0.208, 4.819, 10.871], [7.47, 4.956, 11.007], [0.576, 7.073, 12.198], [2.022, 5.938, 5.942], [6.277, 7.185, 7.96], [8.632, 8.549, 10.914], [3.202, 4.806, 5.975], [3.911, 0.792, 6.645], [8.727, 9.536, 7.156], [6.409, 2.275, 9.649], [3.847, 7.892, 7.711], [10.149, 0.788, 12.375], [3.892, 2.138, 5.687], [4.679, 3.568, 7.699], [0.535, 7.675, 8.045], [0.061, 2.708, 6.236], [6.15, 4.206, 11.447], [7.195, 4.681, 5.737], [7.486, 8.92, 6.325], [1.434, 8.998, 8.289], [0.747, 5.16, 5.225], [8.659, 7.269, 13.376], [3.81, 9.864, 5.864], [0.05, 7.085, 9.481], [7.435, 0.263, 10.909], [6.445, 8.551, 12.499], [4.049, 9.287, 12.719], [7.202, 4.192, 7.275], [10.064, 4.243, 5.887], [7.278, 6.503, 11.252], [3.702, 5.812, 10.943], [5.148, 2.332, 8.628], [7.341, 6.294, 5.676], [0.371, 0.977, 8.491], [10.134, 3.99, 12.136], [2.325, 0.179, 10.162], [2.702, 7.331, 5.352], [9.688, 4.899, 7.338], [8.979, 2.593, 8.312], [5.714, 4.137, 5.259], [3.428, 4.708, 12.074], [2.323, 6.401, 10.365], [8.186, 4.779, 9.602], [9.943, 1.676, 7.36], [7.527, 2.775, 14.412], [5.21, 1.019, 7.641], [4.454, 6.881, 12.035], [9.93, 0.986, 22.933], [1.43, 4.897, 17.212], [1.18, 10.281, 17.282], [1.181, 3.38, 20.917], [2.933, 4.797, 21.398], [1.181, 2.134, 22.505], [8.187, 7.379, 22.508], [1.175, 3.502, 18.759], [6.433, 4.798, 21.398], [8.075, 3.225, 18.85], [4.816, 4.522, 17.278], [6.356, 0.523, 17.263], [2.865, 4.938, 15.132], [4.171, 5.589, 13.777], [7.628, 6.931, 17.9], [8.192, 8.628, 20.925], [9.65, 4.08, 15.796], [1.182, 5.907, 21.118], [9.934, 10.043, 21.411], [1.184, 8.629, 20.925], [9.897, 0.806, 17.675], [6.404, 1.993, 18.826], [9.937, 8.675, 22.887], [2.932, 8.677, 22.881], [8.182, 2.132, 22.503], [2.93, 3.429, 22.873], [7.565, 4.478, 17.141], [8.319, 8.567, 18.781], [9.931, 3.428, 22.878], [4.682, 0.659, 21.114], [9.967, 9.959, 19.293], [2.638, 7.601, 17.947], [4.979, 9.529, 17.041], [2.987, 9.782, 19.33], [4.553, 8.607, 18.746], [3.373, 5.956, 16.947], [4.684, 5.911, 21.11], [8.282, 9.974, 17.346], [6.43, 3.428, 22.869], [6.409, 9.6, 19.175], [2.93, 10.045, 21.407], [2.604, 1.221, 16.618], [2.937, 6.234, 22.926], [6.461, 4.583, 19.349], [8.184, 0.655, 21.119], [2.956, 4.555, 19.278], [8.227, 1.962, 16.992], [9.84, 2.113, 19.11], [2.932, 0.989, 22.929], [0.2, 6.534, 15.343], [1.18, 0.657, 21.12], [4.68, 3.385, 20.914], [6.432, 10.046, 21.406], [2.732, 2.132, 18.574], [6.434, 6.235, 22.925], [4.242, 7.046, 15.306], [8.188, 3.379, 20.917], [8.185, 5.908, 21.114], [1.064, 4.002, 15.319], [4.551, 3.1, 18.698], [4.681, 2.134, 22.499], [4.685, 7.381, 22.504], [9.933, 6.233, 22.93], [9.934, 4.794, 21.402], [8.837, 0.517, 13.279], [1.184, 7.38, 22.509], [3.114, 1.663, 12.245], [6.435, 8.677, 22.878], [4.614, 1.689, 17.042], [4.683, 8.633, 20.922], [6.43, 0.988, 22.927], [1.251, 8.812, 18.734], [2.388, 0.948, 13.641], [5.006, 6.792, 18.112], [0.784, 2.339, 16.966], [6.372, 1.845, 12.508], [3.154, 0.057, 15.018], [9.822, 4.621, 19.123], [7.353, 1.076, 13.892], [8.471, 4.256, 12.18], [0.223, 4.711, 13.474], [6.471, 0.239, 15.154], [4.799, 9.19, 14.771], [10.148, 7.618, 18.425], [6.655, 3.583, 13.039], [10.272, 6.598, 13.674], [5.793, 4.678, 14.085], [9.636, 5.929, 17.132], [6.331, 5.616, 17.894], [8.121, 3.356, 15.899], [2.076, 2.286, 14.863], [0.91, 0.218, 13.153]]}, "structure_after_r2SCAN": {"cell_angstrom": [10.5, 10.5, 28.0], "elements": "O O O Si O O Si O O Si Si Si O O Si Si O Si O Si O Si Si Si O O Si O Si O O O Si Si O O Si O O Si O O Si O O O O O O O O O O Si O Si Si O O Si O O O O O O O O Si O O O O O O O Hf Hf Hf Hf Hf Hf O Hf O Hf O O O O Hf O Hf O O O Hf O O Hf O O O O O O Hf Hf O O O O Hf Hf O O O O O O O O O O Hf O O O O O Hf Hf Hf Hf O Hf O Hf O O O O O Hf Al O O O O O Al O O O Eu O Al Al O Eu Al Al O O", "tags": "10010000100000111011110111110010001010000100001011110011000110000111010121122221211111121222112222112211111121212121211121222121221122221212122111111111111111111111", "positions_angstrom": [[10.153, 2.474, 12.097], [1.394, 6.51, 7.324], [8.62, 4.161, 5.067], [0.711, 6.348, 10.693], [8.257, 10.079, 8.607], [5.277, 7.773, 5.539], [3.845, 8.242, 6.107], [9.301, 0.424, 6.505], [4.978, 8.411, 10.044], [4.896, 7.31, 8.818], [1.675, 0.043, 8.693], [8.517, 4.153, 8.195], [9.757, 8.275, 7.238], [2.667, 0.768, 7.656], [8.602, 10.013, 10.212], [6.231, 1.309, 10.925], [3.839, 2.337, 9.655], [6.628, 7.547, 6.393], [4.598, 5.897, 9.584], [3.429, 1.208, 10.758], [4.886, 0.441, 10.831], [7.716, 7.803, 12.039], [4.367, 3.67, 6.11], [4.851, 8.507, 11.671], [9.92, 0.199, 10.858], [0.082, 4.823, 10.797], [7.315, 5.034, 10.905], [0.547, 7.12, 12.078], [2.022, 5.938, 5.942], [6.277, 7.185, 7.96], [8.548, 8.556, 10.885], [3.202, 4.806, 5.975], [3.911, 0.792, 6.645], [8.727, 9.536, 7.156], [6.417, 2.295, 9.63], [3.847, 7.892, 7.711], [10.033, 0.844, 12.364], [3.892, 2.138, 5.687], [4.679, 3.568, 7.699], [0.535, 7.675, 8.045], [0.061, 2.708, 6.236], [5.992, 4.278, 11.341], [7.195, 4.681, 5.737], [7.486, 8.92, 6.325], [1.434, 8.998, 8.289], [0.747, 5.16, 5.225], [8.571, 7.306, 13.304], [3.81, 9.864, 5.864], [-0.002, 7.082, 9.443], [7.402, 0.28, 10.908], [6.328, 8.608, 12.475], [3.889, 9.36, 12.601], [7.202, 4.192, 7.275], [10.064, 4.243, 5.887], [7.117, 6.572, 11.192], [3.666, 5.793, 10.94], [5.148, 2.332, 8.628], [7.341, 6.294, 5.676], [0.371, 0.977, 8.491], [9.949, 4.041, 12.058], [2.312, 0.19, 10.164], [2.702, 7.331, 5.352], [9.688, 4.899, 7.338], [8.979, 2.593, 8.312], [5.714, 4.137, 5.259], [3.386, 4.752, 12.136], [2.271, 6.267, 10.295], [8.122, 4.84, 9.558], [9.943, 1.676, 7.36], [7.482, 2.942, 14.281], [5.21, 1.019, 7.641], [4.33, 6.938, 12.01], [9.724, 1.452, 22.71], [1.195, 5.276, 17.103], [0.96, 10.68, 17.089], [0.975, 3.845, 20.694], [2.728, 5.262, 21.175], [0.975, 2.6, 22.282], [7.981, 7.844, 22.285], [0.966, 3.887, 18.579], [6.227, 5.263, 21.175], [7.876, 3.661, 18.654], [4.666, 4.902, 17.112], [6.149, 0.904, 17.153], [2.756, 5.108, 15.133], [4.087, 5.705, 13.802], [7.376, 7.399, 17.665], [7.986, 9.094, 20.702], [9.455, 4.393, 15.678], [0.977, 6.373, 20.895], [9.728, 10.508, 21.188], [0.979, 9.094, 20.702], [9.693, 1.225, 17.489], [6.207, 2.427, 18.681], [9.731, 9.14, 22.664], [2.726, 9.142, 22.658], [7.976, 2.597, 22.28], [2.725, 3.895, 22.65], [7.356, 4.901, 16.936], [8.113, 8.988, 18.579], [9.726, 3.893, 22.655], [4.476, 1.124, 20.891], [9.769, 10.402, 19.095], [2.429, 8.014, 17.779], [4.75, 9.932, 16.926], [2.769, 10.222, 19.119], [4.315, 8.992, 18.576], [3.141, 6.266, 16.895], [4.478, 6.377, 20.887], [8.096, 10.388, 17.178], [6.224, 3.894, 22.646], [6.203, 10.041, 18.985], [2.725, 10.51, 21.184], [2.44, 1.57, 16.486], [2.731, 6.7, 22.703], [6.29, 5.03, 19.149], [7.979, 1.12, 20.896], [2.775, 5.017, 19.049], [8.0, 2.369, 16.877], [9.649, 2.547, 18.915], [2.726, 1.454, 22.706], [0.273, 6.651, 15.141], [0.974, 1.122, 20.897], [4.474, 3.85, 20.692], [6.226, 10.511, 21.183], [2.551, 2.568, 18.405], [6.228, 6.7, 22.702], [4.109, 7.237, 15.229], [7.982, 3.845, 20.694], [7.979, 6.373, 20.891], [0.883, 4.319, 15.23], [4.381, 3.498, 18.518], [4.475, 2.6, 22.276], [4.48, 7.846, 22.281], [9.727, 6.698, 22.707], [9.728, 5.26, 21.18], [8.739, 0.557, 13.294], [0.978, 7.845, 22.286], [3.061, 1.775, 12.19], [6.229, 9.142, 22.655], [4.437, 2.078, 16.896], [4.478, 9.099, 20.699], [6.224, 1.454, 22.704], [1.046, 9.24, 18.532], [2.245, 1.21, 13.587], [4.767, 7.165, 18.006], [0.616, 2.725, 16.812], [6.322, 1.942, 12.441], [3.027, 0.367, 14.955], [9.612, 5.051, 18.936], [7.283, 1.24, 13.849], [8.301, 4.348, 12.099], [0.05, 4.806, 13.36], [6.317, 0.51, 15.094], [4.652, 9.408, 14.671], [9.928, 8.07, 18.229], [6.544, 3.7, 12.937], [10.209, 6.692, 13.519], [5.744, 4.81, 14.033], [9.436, 6.33, 16.927], [6.118, 6.041, 17.688], [7.9, 3.729, 15.73], [1.892, 2.569, 14.733], [0.819, 0.368, 13.154]]}, "run_times": ["melt and quench of 2 cells with the learned potential PET-MAD, 64 runs (164 atoms): 3,118 to 6,490 s each on 4 vCPUs (AMD EPYC).", "r²SCAN relaxation in VASP, 128 runs (164 atoms): 824 to 10,440 s each on 16 vCPUs (AMD EPYC, Intel Xeon).", "HSE06 single point in VASP, 4 runs (164 atoms): 1,146 to 2,116 s each on 16 vCPUs (AMD EPYC)."]}